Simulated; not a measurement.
{"series": "exchange with a surface group, as the face changes (reaction: Al(CH₃)₃(g) + H* → Al(CH₃)₂* + CH₄(g); crystal: GaN; cover of the other sites: H)", "what_changes": "the face", "about": "These values are gathered from the members' own records, and the series may have further members that aren't given here. A pair of members is compared in the methods that have both. The methods disagree on it if two put it in opposite orders, each by more than any stated margin, and it's otherwise too close to tell if one is within that margin. Signs are counted likewise. A percentage is null where the mean size is within the margin. Agreement between methods doesn't show that they're right.", "quantities": [{"quantity": "the barrier from the lowest earlier minimum on the surface to the saddle, in eV", "methods_and_checks": ["Plane-wave PAW DFT on slabs in the DFT code, with no zero-point terms. A learned potential proposed the structures, r²SCAN+rVV10 converged them, and any other method is a single point on those. This sort of step hasn't been checked against measurements. Where 17 of our saddles' energies from the gas were set against experiments, mostly for small molecules on silicon and metals, r²SCAN+rVV10 was off by 0.38 eV on average (70% of their mean size), and too low in 16. On the same structures the error was 0.30 eV (55%) in rev-vdW-DF2, 0.28 eV (51%) in RPBE. RPBE has no dispersion term, so can put a state that dispersion binds, as it does a large adsorbed molecule, far too high. The methods' agreement is therefore also counted without it."], "members": [{"member": "(000-1), at a surface N atom, with one top atom in four uncovered", "r²SCAN+rVV10": 1.38, "HSE06-D3(BJ)": 1.47, "rev-vdW-DF2": 1.28, "RPBE": 1.28, "ωB97M-V": 1.58}, {"member": "(0001), at a surface Ga atom, with one top atom in four uncovered", "note": "Other bonds changed too, so its value isn't this step's."}, {"member": "(0001)-2×2 with N adatoms, at a surface N adatom", "note": "Its own record lists a doubt.", "r²SCAN+rVV10": 0.94, "HSE06-D3(BJ)": 1.0, "rev-vdW-DF2": 0.85, "RPBE": 0.82, "ωB97M-V": 1.17}], "agreement": {"margin": 0.03, "all methods but RPBE": {"on_each_member's_sign": {"agree": 2, "disagree": 0}, "on_each_pair's_order": {"agree": 1, "disagree": 0}}, "all methods": {"on_each_member's_sign": {"agree": 2, "disagree": 0}, "on_each_pair's_order": {"agree": 1, "disagree": 0}}, "HSE06-D3(BJ) against r²SCAN+rVV10": {"on_each_member's_sign": {"agree": 2, "disagree": 0}, "on_each_pair's_order": {"agree": 1, "disagree": 0}, "mean_difference": 0.075, "mean_absolute_difference_as_percent_of_the_mean_size": 6.5, "mean_absolute_difference_in_changes_between_members_as_percent_of_their_mean_size": 6.8}, "rev-vdW-DF2 against r²SCAN+rVV10": {"on_each_member's_sign": {"agree": 2, "disagree": 0}, "on_each_pair's_order": {"agree": 1, "disagree": 0}, "mean_difference": -0.095, "mean_absolute_difference_as_percent_of_the_mean_size": 8.2, "mean_absolute_difference_in_changes_between_members_as_percent_of_their_mean_size": 2.3}, "ωB97M-V against r²SCAN+rVV10": {"on_each_member's_sign": {"agree": 2, "disagree": 0}, "on_each_pair's_order": {"agree": 1, "disagree": 0}, "mean_difference": 0.215, "mean_absolute_difference_as_percent_of_the_mean_size": 18.5, "mean_absolute_difference_in_changes_between_members_as_percent_of_their_mean_size": 6.8}, "RPBE against r²SCAN+rVV10": {"on_each_member's_sign": {"agree": 2, "disagree": 0}, "on_each_pair's_order": {"agree": 1, "disagree": 0}, "mean_difference": -0.11, "mean_absolute_difference_as_percent_of_the_mean_size": 9.5, "mean_absolute_difference_in_changes_between_members_as_percent_of_their_mean_size": 4.5}}}, {"quantity": "the largest rise on the whole way from the reactants to the products, any desorption included, in eV", "methods_and_checks": ["Plane-wave PAW DFT on slabs in the DFT code, with no zero-point terms. A learned potential proposed the structures, r²SCAN+rVV10 converged them, and any other method is a single point on those. This sort of step hasn't been checked against measurements. Where 17 of our saddles' energies from the gas were set against experiments, mostly for small molecules on silicon and metals, r²SCAN+rVV10 was off by 0.38 eV on average (70% of their mean size), and too low in 16. On the same structures the error was 0.30 eV (55%) in rev-vdW-DF2, 0.28 eV (51%) in RPBE. RPBE has no dispersion term, so can put a state that dispersion binds, as it does a large adsorbed molecule, far too high. The methods' agreement is therefore also counted without it."], "members": [{"member": "(000-1), at a surface N atom, with one top atom in four uncovered", "r²SCAN+rVV10": 1.38, "HSE06-D3(BJ)": 1.47, "rev-vdW-DF2": 1.28, "RPBE": 1.28, "ωB97M-V": 1.58}, {"member": "(0001), at a surface Ga atom, with one top atom in four uncovered", "note": "Other bonds changed too, so its value isn't this step's."}, {"member": "(0001)-2×2 with N adatoms, at a surface N adatom", "note": "Its own record lists a doubt.", "r²SCAN+rVV10": 0.94, "HSE06-D3(BJ)": 1.0, "rev-vdW-DF2": 0.85, "RPBE": 0.85, "ωB97M-V": 1.17}], "agreement": {"margin": 0.03, "all methods but RPBE": {"on_each_member's_sign": {"agree": 2, "disagree": 0}, "on_each_pair's_order": {"agree": 1, "disagree": 0}}, "all methods": {"on_each_member's_sign": {"agree": 2, "disagree": 0}, "on_each_pair's_order": {"agree": 1, "disagree": 0}}, "HSE06-D3(BJ) against r²SCAN+rVV10": {"on_each_member's_sign": {"agree": 2, "disagree": 0}, "on_each_pair's_order": {"agree": 1, "disagree": 0}, "mean_difference": 0.075, "mean_absolute_difference_as_percent_of_the_mean_size": 6.5, "mean_absolute_difference_in_changes_between_members_as_percent_of_their_mean_size": 6.8}, "rev-vdW-DF2 against r²SCAN+rVV10": {"on_each_member's_sign": {"agree": 2, "disagree": 0}, "on_each_pair's_order": {"agree": 1, "disagree": 0}, "mean_difference": -0.095, "mean_absolute_difference_as_percent_of_the_mean_size": 8.2, "mean_absolute_difference_in_changes_between_members_as_percent_of_their_mean_size": 2.3}, "ωB97M-V against r²SCAN+rVV10": {"on_each_member's_sign": {"agree": 2, "disagree": 0}, "on_each_pair's_order": {"agree": 1, "disagree": 0}, "mean_difference": 0.215, "mean_absolute_difference_as_percent_of_the_mean_size": 18.5, "mean_absolute_difference_in_changes_between_members_as_percent_of_their_mean_size": 6.8}, "RPBE against r²SCAN+rVV10": {"on_each_member's_sign": {"agree": 2, "disagree": 0}, "on_each_pair's_order": {"agree": 1, "disagree": 0}, "mean_difference": -0.095, "mean_absolute_difference_as_percent_of_the_mean_size": 8.2, "mean_absolute_difference_in_changes_between_members_as_percent_of_their_mean_size": 2.3}}}, {"quantity": "the saddle's energy from the gas, in eV", "methods_and_checks": ["Plane-wave PAW DFT on slabs in the DFT code, with no zero-point terms. A learned potential proposed the structures, r²SCAN+rVV10 converged them, and any other method is a single point on those. This sort of step hasn't been checked against measurements. Where 17 of our saddles' energies from the gas were set against experiments, mostly for small molecules on silicon and metals, r²SCAN+rVV10 was off by 0.38 eV on average (70% of their mean size), and too low in 16. On the same structures the error was 0.30 eV (55%) in rev-vdW-DF2, 0.28 eV (51%) in RPBE. RPBE has no dispersion term, so can put a state that dispersion binds, as it does a large adsorbed molecule, far too high. The methods' agreement is therefore also counted without it."], "members": [{"member": "(000-1), at a surface N atom, with one top atom in four uncovered", "r²SCAN+rVV10": -0.93, "HSE06-D3(BJ)": -1.03, "rev-vdW-DF2": -0.76, "RPBE": 0.31, "ωB97M-V": -0.8}, {"member": "(0001), at a surface Ga atom, with one top atom in four uncovered", "note": "Its own record lists a doubt.", "r²SCAN+rVV10": 0.34, "HSE06-D3(BJ)": 0.25, "rev-vdW-DF2": 0.46, "RPBE": 1.46, "ωB97M-V": 0.6}, {"member": "(0001)-2×2 with N adatoms, at a surface N adatom", "note": "Its own record lists a doubt.", "r²SCAN+rVV10": -0.1, "HSE06-D3(BJ)": -0.19, "rev-vdW-DF2": 0.05, "RPBE": 0.85, "ωB97M-V": 0.06}], "agreement": {"margin": 0.03, "all methods but RPBE": {"on_each_member's_sign": {"agree": 2, "disagree": 1}, "on_each_pair's_order": {"agree": 3, "disagree": 0}}, "all methods": {"on_each_member's_sign": {"agree": 1, "disagree": 2}, "on_each_pair's_order": {"agree": 3, "disagree": 0}}, "HSE06-D3(BJ) against r²SCAN+rVV10": {"on_each_member's_sign": {"agree": 3, "disagree": 0}, "on_each_pair's_order": {"agree": 3, "disagree": 0}, "mean_difference": -0.0933, "mean_absolute_difference_as_percent_of_the_mean_size": 20.4, "mean_absolute_difference_in_changes_between_members_as_percent_of_their_mean_size": 0.8}, "rev-vdW-DF2 against r²SCAN+rVV10": {"on_each_member's_sign": {"agree": 2, "disagree": 1}, "on_each_pair's_order": {"agree": 3, "disagree": 0}, "mean_difference": 0.147, "mean_absolute_difference_as_percent_of_the_mean_size": 32.1, "mean_absolute_difference_in_changes_between_members_as_percent_of_their_mean_size": 3.9}, "ωB97M-V against r²SCAN+rVV10": {"on_each_member's_sign": {"agree": 2, "disagree": 1}, "on_each_pair's_order": {"agree": 3, "disagree": 0}, "mean_difference": 0.183, "mean_absolute_difference_as_percent_of_the_mean_size": 40.1, "mean_absolute_difference_in_changes_between_members_as_percent_of_their_mean_size": 10.2}, "RPBE against r²SCAN+rVV10": {"on_each_member's_sign": {"agree": 1, "disagree": 2}, "on_each_pair's_order": {"agree": 3, "disagree": 0}, "mean_difference": 1.1, "mean_absolute_difference_as_percent_of_the_mean_size": 241.6, "mean_absolute_difference_in_changes_between_members_as_percent_of_their_mean_size": 22.8}}}, {"quantity": "the adsorption energy, in eV", "methods_and_checks": ["Plane-wave PAW DFT on slabs in the DFT code, with no zero-point terms. A learned potential proposed the structures, r²SCAN+rVV10 converged them, and any other method is a single point on those. This sort of step hasn't been checked against measurements. Where 17 of our saddles' energies from the gas were set against experiments, mostly for small molecules on silicon and metals, r²SCAN+rVV10 was off by 0.38 eV on average (70% of their mean size), and too low in 16. On the same structures the error was 0.30 eV (55%) in rev-vdW-DF2, 0.28 eV (51%) in RPBE. RPBE has no dispersion term, so can put a state that dispersion binds, as it does a large adsorbed molecule, far too high. The methods' agreement is therefore also counted without it."], "members": [{"member": "(000-1), at a surface N atom, with one top atom in four uncovered", "r²SCAN+rVV10": -2.31, "HSE06-D3(BJ)": -2.5, "rev-vdW-DF2": -2.05, "RPBE": -0.97, "ωB97M-V": -2.38}, {"member": "(0001)-2×2 with N adatoms, at a surface N adatom", "note": "Its own record lists a doubt. In its adsorbed state a bond of the surface's own has already changed.", "r²SCAN+rVV10": -1.04, "HSE06-D3(BJ)": -1.2, "rev-vdW-DF2": -0.8, "RPBE": 0.03, "ωB97M-V": -1.12}], "agreement": {"margin": 0.03, "all methods but RPBE": {"on_each_member's_sign": {"agree": 2, "disagree": 0}, "on_each_pair's_order": {"agree": 1, "disagree": 0}}, "all methods": {"on_each_member's_sign": {"agree": 1, "disagree": 0, "too_close_to_tell": 1}, "on_each_pair's_order": {"agree": 1, "disagree": 0}}, "HSE06-D3(BJ) against r²SCAN+rVV10": {"on_each_member's_sign": {"agree": 2, "disagree": 0}, "on_each_pair's_order": {"agree": 1, "disagree": 0}, "mean_difference": -0.175, "mean_absolute_difference_as_percent_of_the_mean_size": 10.4, "mean_absolute_difference_in_changes_between_members_as_percent_of_their_mean_size": 2.4}, "rev-vdW-DF2 against r²SCAN+rVV10": {"on_each_member's_sign": {"agree": 2, "disagree": 0}, "on_each_pair's_order": {"agree": 1, "disagree": 0}, "mean_difference": 0.25, "mean_absolute_difference_as_percent_of_the_mean_size": 14.9, "mean_absolute_difference_in_changes_between_members_as_percent_of_their_mean_size": 1.6}, "ωB97M-V against r²SCAN+rVV10": {"on_each_member's_sign": {"agree": 2, "disagree": 0}, "on_each_pair's_order": {"agree": 1, "disagree": 0}, "mean_difference": -0.075, "mean_absolute_difference_as_percent_of_the_mean_size": 4.5, "mean_absolute_difference_in_changes_between_members_as_percent_of_their_mean_size": 0.8}, "RPBE against r²SCAN+rVV10": {"on_each_member's_sign": {"agree": 1, "disagree": 0, "too_close_to_tell": 1}, "on_each_pair's_order": {"agree": 1, "disagree": 0}, "mean_difference": 1.21, "mean_absolute_difference_as_percent_of_the_mean_size": 71.9, "mean_absolute_difference_in_changes_between_members_as_percent_of_their_mean_size": 21.3}}}, {"quantity": "the reaction energy, in eV", "methods_and_checks": ["Plane-wave PAW DFT on slabs in the DFT code, with no zero-point terms. A learned potential proposed the structures, r²SCAN+rVV10 converged them, and any other method is a single point on those. This sort of step hasn't been checked against measurements. Where 17 of our saddles' energies from the gas were set against experiments, mostly for small molecules on silicon and metals, r²SCAN+rVV10 was off by 0.38 eV on average (70% of their mean size), and too low in 16. On the same structures the error was 0.30 eV (55%) in rev-vdW-DF2, 0.28 eV (51%) in RPBE. RPBE has no dispersion term, so can put a state that dispersion binds, as it does a large adsorbed molecule, far too high. The methods' agreement is therefore also counted without it."], "members": [{"member": "(000-1), at a surface N atom, with one top atom in four uncovered", "r²SCAN+rVV10": -1.68, "HSE06-D3(BJ)": -1.81, "rev-vdW-DF2": -1.57, "RPBE": -0.96, "ωB97M-V": -1.68}, {"member": "(0001), at a surface Ga atom, with one top atom in four uncovered", "note": "Its own record lists a doubt.", "r²SCAN+rVV10": -1.41, "HSE06-D3(BJ)": -1.6, "rev-vdW-DF2": -1.26, "RPBE": -0.62, "ωB97M-V": -1.36}, {"member": "(0001)-2×2 with N adatoms, at a surface N adatom", "note": "Its own record lists a doubt.", "r²SCAN+rVV10": -1.28, "HSE06-D3(BJ)": -1.37, "rev-vdW-DF2": -1.21, "RPBE": -0.87, "ωB97M-V": -1.29}], "agreement": {"margin": 0.03, "all methods but RPBE": {"on_each_member's_sign": {"agree": 3, "disagree": 0}, "on_each_pair's_order": {"agree": 3, "disagree": 0}}, "all methods": {"on_each_member's_sign": {"agree": 3, "disagree": 0}, "on_each_pair's_order": {"agree": 2, "disagree": 1}}, "HSE06-D3(BJ) against r²SCAN+rVV10": {"on_each_member's_sign": {"agree": 3, "disagree": 0}, "on_each_pair's_order": {"agree": 3, "disagree": 0}, "mean_difference": -0.137, "mean_absolute_difference_as_percent_of_the_mean_size": 9.4, "mean_absolute_difference_in_changes_between_members_as_percent_of_their_mean_size": 25.0}, "rev-vdW-DF2 against r²SCAN+rVV10": {"on_each_member's_sign": {"agree": 3, "disagree": 0}, "on_each_pair's_order": {"agree": 3, "disagree": 0}, "mean_difference": 0.11, "mean_absolute_difference_as_percent_of_the_mean_size": 7.6, "mean_absolute_difference_in_changes_between_members_as_percent_of_their_mean_size": 20.0}, "ωB97M-V against r²SCAN+rVV10": {"on_each_member's_sign": {"agree": 3, "disagree": 0}, "on_each_pair's_order": {"agree": 3, "disagree": 0}, "mean_difference": 0.0133, "mean_absolute_difference_as_percent_of_the_mean_size": 1.4, "mean_absolute_difference_in_changes_between_members_as_percent_of_their_mean_size": 15.0}, "RPBE against r²SCAN+rVV10": {"on_each_member's_sign": {"agree": 3, "disagree": 0}, "on_each_pair's_order": {"agree": 2, "disagree": 1}, "mean_difference": 0.64, "mean_absolute_difference_as_percent_of_the_mean_size": 43.9, "mean_absolute_difference_in_changes_between_members_as_percent_of_their_mean_size": 95.0}}}]}